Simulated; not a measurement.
{"formula": "YCuSeS", "space_group": "P3m1", "property": "dielectric response", "method": {"name": "r²SCAN perturbation theory, at 0 K", "program": "dft", "known_error": "In our tests against measurements, in r²SCAN, electronic permittivities over 5, in transition metals' compounds, were typically 16% too high (12 crystals), and static ones under 20 in those compounds were 13% off (10, mostly measured at room temperature)."}, "notes": ["In our tests on crystals that have gaps under 1.5 eV and no Pb or Bi, the electronic permittivity was up to 40% off.", "Our six compounds of Cu had electronic permittivities 15 to 38% too high.", "The indices and the reflectance, at normal incidence, hold well below the gap and above the vibrations, and the polarisability is by Clausius and Mossotti's relation. A single permittivity is a mean over directions, and the single index and the reflectance follow from the mean electronic permittivity. The principal indices are listed lowest first, and the birefringence is their spread.", "Tensors have x along a and y in the plane of a and b, and a Born tensor is that of the atom at its site's listed position, with a row for each direction of the field.", "The listed frequencies are harmonic, at Γ and transverse, with each degenerate set given once. Stability away from Γ wasn't calculated.", "The static permittivity is for a cell that keeps its shape, so it leaves out any part from a piezoelectric strain.", "The remaining notes are on the crystal's structure and ground state.", "r²SCAN puts Cu's and Ag's filled d levels too high, so such a compound's gap is typically 0.6 to 1.1 eV too narrow, and can close."], "caution": "Some of these results are doubtful; see the notes after them.", "values": {"static_permittivity": 14.5, "electronic_permittivity": 8.09, "ionic_permittivity": 6.41, "refractive_index": 2.84, "principal_refractive_indices": [2.804, 2.865, 2.865], "birefringence": 0.061, "reflectance_below_the_gap": 0.23, "electronic_polarisability_Å3_per_formula_unit": 14.6, "static_permittivity_tensor": [[16.5, 0, 0], [0, 16.5, 0], [0, 0, 10.5]], "electronic_permittivity_tensor": [[8.21, 0, 0], [0, 8.21, 0], [0, 0, 7.86]], "born_charges_e": [{"site": "Y", "mean": 3.89, "tensor": [[4.29, 0, 0], [0, 4.29, 0], [0, 0, 3.1]]}, {"site": "Cu", "mean": 0.78, "tensor": [[0.86, 0, 0], [0, 0.86, 0], [0, 0, 0.61]]}, {"site": "Se", "mean": -2.23, "tensor": [[-2.6, 0, 0], [0, -2.6, 0], [0, 0, -1.51]]}, {"site": "S", "mean": -2.44, "tensor": [[-2.56, 0, 0], [0, -2.56, 0], [0, 0, -2.2]]}], "infrared_active_frequencies_cm-1": [85, 139, 164, 190, 227, 321], "permittivity_that_each_adds": [0.68, 0.06, 2.57, 0.46, 2.27, 0.36], "other_optical_frequencies_cm-1": [], "highest_polar_longitudinal_frequency_cm-1": 345}, "structure": {"cell": {"a": 4.033, "c": 6.194}, "sites": [["Y", "1a", 0, 0, 0], ["Cu", "1b", "1/3", "2/3", 0.413], ["Se", "1c", "2/3", "1/3", 0.2867], ["S", "1b", "1/3", "2/3", 0.7812]], "relaxed_in": "r²SCAN", "starting_structure": "a calculated one, made by putting other elements into a structure from the Materials Project or the Crystallography Open Database and relaxing it with the learned potential PET-OMat"}, "ground_state": {"method": "r²SCAN", "program": "dft", "energy_above_hull_meV_per_atom": 3, "magnetic_order": "none"}, "notes_on_the_results": {"notes": ["The k-mesh may be coarse for the vibrations. It wasn't refined further, since a small error in their forces would change the static permittivity by under 4%.", "Of the 6.41 that the ions add to the mean permittivity, 2.57 comes from the vibration at 164 cm⁻¹ (kinetic energy 64% Se, 25% Cu and 10% Y), 2.27 from that at 227 cm⁻¹ (78% S and 20% Y) and 0.68 from that at 85 cm⁻¹ (50% Cu and 36% Y). The polar vibrations' mean frequency, weighted by what each adds and taken over inverse squares, is 159 cm⁻¹.", "The lowest optical vibration's kinetic energy is 50% Cu and 36% Y, and the highest one's 87% S."]}, "run_times": {"this_property": ["r²SCAN DFPT Γ-point phonons, permittivity and Born charges with their ground state (4 atoms, 240 k-points, further k-points of its own for the field's response): 62 s on 4 vCPUs (Intel Xeon)."]}}